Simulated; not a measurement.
{"formula": "Sr2Zn2O2TeS", "space_group": "P3m1", "property": "Seebeck coefficient against doping and temperature", "of": {"carriers": "electrons"}, "method": {"name": "Boltzmann equation at a constant relaxation time, on r²SCAN's bands with spin–orbit coupling", "program": "The DFT code and BoltzTraP2 26.3.1", "known_error": "In our tests on 18 doped crystals with gaps under 1 eV in r²SCAN, it missed 76 measured coefficients by 24 μV/K in the median, and nine in ten by under 100. Our checks add no k-points between the lines that a note describes, so a value can occasionally be off by several times what they show, above all where many bands cross near an edge, as in a supercell."}, "notes": ["Each mass is that of one parabolic band with as many electrons and the same conductivity or Seebeck coefficient. Those are of the electrons alone, and count the undoped crystal's own among them.", "The values without an axis are for grains of all orientations side by side.", "While one sign of carrier conducts, the coefficient depends on how the relaxation time changes with energy, and not on its length. The second set of values has scattering in proportion to the density of states, which in doped crystals missed measurements by more, nearly always falling short, and sometimes had the wrong sign.", "The highest power factor is sought among the dopings of 10¹⁷ to 10²¹ per cm³ that give the coefficient the carriers' own sign, and leave the Fermi level within 0.5 eV of the gap.", "Doping only moves the Fermi level in the static crystal's bands, which is crude at 10²¹ per cm³. Phonon drag and polarons are left out, and whether the crystal can be so doped or so heated isn't calculated.", "The remaining notes are on the crystal's structure and ground state.", "The gap of an oxide of Zn, Cd, In or tetravalent Sn in r²SCAN is often half the real one.", "With spin–orbit coupling a gap in r²SCAN is usually too narrow, so it needn't be nearer the real one than the gap without."], "caution": "Some of these results are doubtful; see the notes after them.", "structure": {"cell": {"a": 4.063, "c": 11.906}, "sites": [["Sr", "1a", 0, 0, 0], ["Sr", "1b", "1/3", "2/3", 0.4688], ["Zn", "1c", "2/3", "1/3", 0.2556], ["Zn", "1c", "2/3", "1/3", 0.7865], ["O", "1c", "2/3", "1/3", 0.4139], ["O", "1c", "2/3", "1/3", 0.9453], ["Te", "1a", 0, 0, 0.6895], ["S", "1b", "1/3", "2/3", 0.1912]], "relaxed_in": "r²SCAN", "starting_structure": "a calculated one from the Open Quantum Materials Database"}, "values": {"net_doping_per_cm3": [1e+18, 1e+19, 1e+20, 1e+21], "seebeck_coefficient_microvolt_per_K": {"300 K": [-348, -166, -52, null], "600 K": [-446, -253, -94, null], "900 K": [-471, -304, -126, null]}, "seebeck_coefficient_with_scattering_by_density_of_states_microvolt_per_K": {"300 K": [-295, -118, -36, null], "600 K": [-386, -197, -68, null], "900 K": [-429, -252, -96, null]}, "seebeck_coefficient_by_axis_microvolt_per_K": {"a": {"300 K": [-351, -169, -55, null], "600 K": [-451, -259, -98, null], "900 K": [-474, -309, -130, null]}, "c": {"300 K": [-333, -147, -10, null], "600 K": [-405, -210, -36, null], "900 K": [-442, -247, -62, null]}}, "conductivity_over_relaxation_time_1e18_per_ohm_m_s": {"300 K": [0.095, 0.93, 7.9, null], "600 K": [0.088, 0.86, 7.6, null], "900 K": [0.086, 0.81, 7.4, null]}, "conductivity_over_relaxation_time_by_axis_1e18_per_ohm_m_s": {"a": {"300 K": [0.12, 1.2, 11, null], "600 K": [0.12, 1.2, 11, null], "900 K": [0.12, 1.1, 10, null]}, "c": {"300 K": [0.039, 0.36, 1.6, null], "600 K": [0.029, 0.27, 1.4, null], "900 K": [0.022, 0.21, 1.2, null]}}, "undoped_seebeck_coefficient_microvolt_per_K": {"600 K": -83, "900 K": -87}, "undoped_seebeck_coefficient_with_scattering_by_density_of_states_microvolt_per_K": {"600 K": -358, "900 K": -238}, "undoped_seebeck_coefficient_by_axis_microvolt_per_K": {"a": {"600 K": -32, "900 K": -59}, "c": {"600 K": -847, "900 K": -597}}, "undoped_conductivity_over_relaxation_time_1e18_per_ohm_m_s": {"600 K": 0.00093, "900 K": 0.024}, "undoped_conductivity_over_relaxation_time_by_axis_1e18_per_ohm_m_s": {"a": {"600 K": 0.0013, "900 K": 0.034}, "c": {"600 K": 0.00017, "900 K": 0.0037}}, "undoped_carriers_of_each_sign_per_cm3": {"600 K": 5900000000000000.0, "900 K": 1.7e+17}, "fermi_level_above_the_conduction_band_bottom_eV": {"300 K": [-0.04, 0.04, 0.21, null], "600 K": [-0.14, -0.01, 0.2, null], "900 K": [-0.25, -0.07, 0.18, null]}, "conductivity_mass_in_electron_masses": {"300 K": [0.3, 0.3, 0.36, null], "600 K": [0.32, 0.33, 0.37, null], "900 K": [0.34, 0.35, 0.38, null]}, "seebeck_mass_in_electron_masses": {"300 K": [0.32, 0.33, 0.38, null], "600 K": [0.34, 0.35, 0.36, null], "900 K": [0.35, 0.35, 0.34, null]}, "highest_power_factor_over_relaxation_time_1e10_W_per_m_K2_s": {"300 K": 2.7, "600 K": 7.5, "900 K": 12}, "doping_at_that_power_factor_per_cm3": {"300 K": 2e+19, "600 K": 5e+19, "900 K": 7e+19}, "seebeck_coefficient_at_that_power_factor_microvolt_per_K": {"300 K": -120, "600 K": -139, "900 K": -156}, "gap_of_these_bands_eV": 0.86}, "ground_state": {"method": "r²SCAN", "program": "dft", "energy_above_hull_meV_per_atom": 26, "magnetic_order": "none"}, "notes_on_the_results": {"notes": ["The undoped crystal's own electrons and holes change the coefficient by 10 μV/K or more up to 10¹⁸ per cm³ at 900 K, and the second set's often at heavier doping and lower temperature too. Those values hang on the gap, and on giving electrons and holes the same relaxation time. r²SCAN usually makes a gap too narrow. HSE06 gives these bands a gap of 1.30 eV.", "The bands have a gap of 0.86 eV, against a gap of 1.14 eV without spin–orbit coupling.", "Within 0.3 eV of their bottom, the conduction bands have minima at Γ (one valley).", "The sums count the calculated bands' states within 1.2 eV of the band edges, with BoltzTraP2's limit on the Fermi function's argument (fd._FD_XMAX) set to 60. For the second set, our script finds the mean squared velocity at each energy in bins of 0.005 meV, on up to eight randomly shifted k-meshes.", "BoltzTraP2 interpolated the bands from 69 k-points that symmetry leaves distinct, and misses further points near the edges by about 1 meV. The crystal's lattice planes lie up to 11.9 Å apart, so each k-point near a band edge was put on a line of 12 across the zone, at right angles to those planes. As a check, the sums were repeated with lines of half as many, and with a Fourier series that is smoother from one line to the next, each time with other random shifts. That changes the given tables of Seebeck coefficients and conductivities by 1% or less, with a coefficient's size taken as at least 86 μV/K and at most 500.", "The undoped values hang on the gap, and the coefficient above all on the assumption that electrons and holes have the same relaxation time. At 600 K they hold only for a perfect crystal, since a real one's defects can outnumber so few carriers. At 300 K so few carriers cross the gap that they aren't given.", "A null Seebeck coefficient at one doping is where the Fermi level would lie over 0.5 eV beyond the gap, which wasn't calculated."]}, "run_times": {"this_property": ["r²SCAN+SOC single point with band energies, 3 runs (8 atoms, 72 k-points): from 7 s (bands at 31 k-points) to 12 s (bands at 28 k-points) on 16 vCPUs (AMD EPYC), summing to 30 s.", "r²SCAN+SOC single point with band energies (8 atoms, 72 k-points, bands at 21 k-points): 75 s on 4 vCPUs (Intel Xeon).", "BoltzTraP2, band interpolation and Boltzmann transport, 3 runs (8 atoms, 6 bands): from 7 s to 7 s (both of those: 69 irreducible k-points) on 4 vCPUs (AMD EPYC), summing to 21 s.", "BoltzTraP2, band interpolation and search for valleys (8 atoms, 6 bands, 54 irreducible k-points): 2 s on 4 vCPUs (Intel Xeon).", "Together these used 15 vCPU-minutes."]}}